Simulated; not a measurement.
{"formula": "PdCrPaO6", "space_group": "P-31c", "property": "band gap", "method": {"name": "HSE06, without phonons or spin–orbit coupling, but for the values that name the coupling", "program": "dft", "known_error": "In our tests on 44 magnetic insulators of 3d metals, HSE06 missed the measured gap, mostly an edge of absorption, by 0.7 eV on average, and was usually too wide."}, "notes": ["Whether the gap is direct is judged in the zone of the magnetic cell, which is twice as large as the crystal's primitive cell and folds its bands.", "That is with the moments along c, and is only an estimate, since a magnet's band edges may be other states in the two methods.", "The remaining notes are on the crystal's structure and ground state.", "Few compounds of Pa have been made, so a missing competing phase is likelier than usual.", "r²SCAN can choose the wrong magnetic order, or give one to a crystal that really has none."], "caution": "The crystal's structure or ground state is in some doubt; see the notes after the results.", "structure": {"cell": {"a": 5.234, "c": 8.774}, "sites": [["Pd", "2c", "1/3", "2/3", 0.25], ["Cr", "2b", 0, 0, 0], ["Pa", "2d", "2/3", "1/3", 0.25], ["O", "12i", 0.0196, 0.3313, 0.1217]], "relaxed_in": "r²SCAN", "starting_structure": "a calculated one from the Alexandria database"}, "values": {"band_gap_eV": 2.28, "gap_type": "direct", "least_direct_gap_eV": 2.28, "band_gap_with_spin_orbit_eV": 2.29}, "ground_state": {"method": "r²SCAN", "program": "dft", "energy_above_hull_meV_per_atom": 189, "band_gap_eV": 0.76, "band_gap_with_spin_orbit_eV": 0.76, "magnetic_order": "antiferromagnetic"}, "notes_on_the_results": {"notes": ["The gap with spin–orbit coupling is HSE06's, plus the 0.01 eV that the coupling adds to the gap in r²SCAN on this structure.", "The remaining notes are on the crystal's structure and ground state.", "A non-collinear magnetic order, of which none was calculated, is likely to be lower."]}, "run_times": {"this_property": ["HSE06 single point with band energies (36 atoms, 16 k-points, bands at 5 k-points, spin-polarised): 7.4 min on 16 vCPUs (AMD EPYC)."]}}